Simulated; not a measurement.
{"formula": "K4Mg3VF12", "space_group": "Im-3m", "property": "magnetic ground state among collinear orders", "method": {"name": "r²SCAN+U (U = 1 eV on V)", "program": "dft", "known_error": "On oxides and halides with a U in our tests, it told rightly whether a magnet has a net moment or is an antiferromagnet in 158 of 184, missed measured ordered moments by 0.3 μB on average, and gave an order to 10 of 11 that really have none. Its competing phases and elements may have used any of our builds. Put on one zero, their energies agreed within 0.13 meV per atom in nine of ten, but about one magnetic run in fifty ended in another state."}, "notes": ["The moments are spins alone, and a site's is that within a sphere whose radius is about 0.4 of its atom's shortest bond.", "In our tests on five chlorides and bromides, the gap in r²SCAN with a U was up to 1.5 eV too narrow. We have tested no fluoride, whose gap may be several eV too narrow."], "caution": "Some of these results are doubtful; see the notes after them.", "values": {"magnetic_order": "ferromagnetic", "kind_of_order_is_decided_in_this_method": false, "net_moment_μB_per_formula_unit": 3.0, "magnetisation_T": 0.13, "site_moments_μB": {"V": 2.26}, "list_of_orders": [{"order": "spins opposed in all of the V–V pairs at 6.96 Å", "energy_meV_per_magnetic_atom": 0.0}, {"order": "spins opposed in half of the V–V pairs at 6.96 Å", "energy_meV_per_magnetic_atom": 0.0}, {"order": "parallel spins", "energy_meV_per_magnetic_atom": 0}, {"order": "no moments", "energy_meV_per_magnetic_atom": 3759}]}, "structure": {"cell": {"a": 8.038}, "sites": [["K", "8c", 0.25, 0.25, 0.25], ["Mg", "6b", 0, 0.5, 0.5], ["V", "2a", 0, 0, 0], ["F", "12d", 0.25, 0, 0.5], ["F", "12e", 0.2567, 0, 0]], "relaxed_in": "r²SCAN+U (U = 1 eV on V)", "starting_structure": "a calculated one from the Alexandria database"}, "ground_state": {"method": "r²SCAN+U", "program": "dft", "energy_above_hull_meV_per_atom": 2}, "notes_on_the_results": {"notes": ["By their coarse meshes of k-points, the list's energies can be several meV off.", "The lowest orders that were compared lie within 1 meV per magnetic atom of each other, so in this method the crystal would order only below about 10 K, if at all, unless other pairs of spins couple more strongly.", "The magnetic order is undecided, since the lowest states are too close to rank with confidence. One of them has opposed spins and no net moment, and the values are for another.", "This is the lowest state found from four collinear starts. The list's distances and energies, per V, are from rougher runs with fewer k-points, on the structure relaxed from parallel spins. With the full k-points, and relaxed only where that promised a gain, the best other state lies within 0.1 meV per V of it. The gap depends on the order: in r²SCAN+U and on the same k-points, another state, with opposed spins and no net moment, has a gap that is 0.08 eV wider. In the list, the state at +3759 is a metal."]}}